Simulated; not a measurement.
{"fragment": "CH3O", "formula": "CH3O", "face": "IrAl(110)", "about": "Part of a network of reactions for the thermal atomic layer deposition of IrAl on itself. The slab was cut from the crystal at rev-vdW-DF2's lattice (a = 3.006 Å), and is 6.5 Å thick, with its lowest 50% of atoms held and Al and Ir outermost. In rev-vdW-DF2 it had the lowest surface energy, by only 1 to 3%, of 8 endings of 5 low-index faces that aren't polar, each in its smallest cell, at chemical potentials midway between those of the film's equilibria with its two neighbouring solids. In rev-vdW-DF2's tests of this slab with Cl, CO and an adatom, a finer k-mesh than the energies' moved an energy of adsorption by up to 0.04 eV (2.2%), a wider cell (where the site was the same) by 0.02 eV (1.0%), and more held layers by 0.08 eV (4.1%), where the percentages are of those energies' mean size.", "method": "Plane-wave PAW DFT. rev-vdW-DF2 made the structures and vibrations, from starts that learned potentials proposed, and r²SCAN+rVV10, optB88-vdW and RPBE are single points on those structures. optB88-vdW is close kin to rev-vdW-DF2, so their agreement shows little, and RPBE has no dispersion, so it binds large fragments too weakly. A star marks what is adsorbed. Each fragment is alone in its cell on a clean face, where a film that grows is crowded and rough. Energies are electronic, with no zero-point energy unless they say so. The slab is Al32Ir32, with its lowest 32 atoms held, in a cell of 1.02 nm² by 22.5 Å, with a dipole correction. Its k-mesh is 2×2 shifted for structures and 3×3 for energies, which are extrapolated from a Gaussian smearing of 0.2 eV. Each energy had a search for lower electronic states. rev-vdW-DF2's also tested for a magnet, and the other methods have spin only where it found one. Free molecules and solids were relaxed in rev-vdW-DF2 too, in cells and meshes of their own, and each method has one cutoff for them and the slab. Atoms count as bonded within 1.22 times the sum of their covalent radii plus 0.1 Å, and hollows of different stacking aren't told apart. Wavenumbers are with the slab held still, so by the reduced mass the stretch of a bond to one of its atoms is too low, by up to about half where that atom is much the lighter.", "search": "The learned potential PET-MAD relaxed 40 starts, which were made by docking it at random sites. It then tried 16 changes to the lowest. Another learned potential relaxed 96 more starts. DFT relaxed 4 of the proposed structures.", "known_errors": ["Against 9 binding energies of H, O and small molecules on Ru, Rh and Ir, derived from measurements, the mean absolute error was 0.33 eV (29% of the mean size) in rev-vdW-DF2, 0.49 (43%) in r²SCAN+rVV10, 0.33 (29%) in optB88-vdW and 0.29 (25%) in RPBE. In rev-vdW-DF2, all of them were too strong. RPBE's error is mostly that of NH₃ and two alkanes, which it binds too weakly or not at all. In rev-vdW-DF2, 7 differences between them of over 0.2 eV (0.61 on average) were 25% off, and 100% had the right sign. So rev-vdW-DF2 missed our pass mark (0.2 eV and 25%, with differences under 50% off and 85% right in sign). Trends between faces are barely tested. No measured case had a halogen, a precursor or a large ligand, or was on Mo or a compound.", "A random 75 early fragments were searched again, about three times as hard and from another seed. In rev-vdW-DF2 that found a state over 0.1 eV lower (3% of a mean formation energy) in 6 of them, by at most 0.8 eV. The larger ones among them had had about 50 to 65 starts on PET-MAD, where later ones have 112."], "first_starts_that_became_something_else_on_PET-MAD": {"HCO* + 2 H*": 3}, "formation_energy_eV": {"reaction": "CH4(g) + H2O(g) → CH3O* + 1.5 H2(g)", "rev-vdW-DF2": 0.32, "r²SCAN+rVV10": 0.34, "optB88-vdW": 0.2, "RPBE": 1.14, "range": "0.94 eV, 188% of their mean size (0.14 eV without RPBE)", "signs": "agree"}, "in_rev-vdW-DF2": {"bonded": "O to 2 Al and 1 Ir", "bonds_to_the_slab_Å": {"O5–Al(s)": [2.0, 2.0], "O5–Ir(s)": [2.27]}, "own_bonds_Å": {"C1–H2": 1.1, "C1–H3": 1.1, "C1–H4": 1.1, "C1–O5": 1.45}, "bader_charge_e": -0.8, "bader_charges_e": {"C1": 0.43, "H2": 0.04, "H3": 0.04, "H4": 0.03, "O5": -1.33}, "work_function_eV": {"clean": 5.22, "with_it": 4.6}, "d_band_centre_of_the_bonded_atoms_when_clean_eV": -1.69, "largest_move_of_a_slab_atom_Å": 0.17, "wavenumbers_cm-1": "102 106 166 273 284 316 945 1128 1143 1404 1431 1441 2942 3027 3033", "poses_and_their_eV_above_it_on_the_structures_mesh": [["O to 2 Al and 1 Ir", 0.0], ["O to 1 Al and 1 Ir", 0.33], ["O to 1 Al and 1 Ir", 0.4]], "structure_Å": "C1 0.00 0.00 2.62; H2 -0.99 -0.40 2.86; H3 0.04 1.07 2.86; H4 0.78 -0.55 3.16; O5 0.23 -0.16 1.19; Al(s) 1.56 0.74 0.01; Al(s) -0.18 -1.72 0.01; Ir(s) -1.19 0.84 -0.27"}, "run_times": ["a search for a fragment's poses with the learned potential PET-MAD (69 atoms): 197 s on 16 vCPUs (Intel Xeon).", "relaxations with a learned potential, and not DFT (69 atoms): 10 s on one shared H100.", "rev-vdW-DF2 relaxation of a slab, 5 runs (64 to 69 atoms): 18 to 112 s each on 16 vCPUs (AMD EPYC, Intel Xeon).", "rev-vdW-DF2 single point on a slab, with a search for lower electronic states, 3 runs (64 to 69 atoms): 18 to 473 s each on 16 vCPUs (AMD EPYC, Intel Xeon).", "r²SCAN+rVV10 single point on a slab, with a search for lower electronic states, 2 runs (64 to 69 atoms): 67 to 92 s each on 16 vCPUs (AMD EPYC).", "optB88-vdW single point on a slab, with a search for lower electronic states, 2 runs (64 to 69 atoms): 24 to 172 s each on 16 vCPUs (AMD EPYC, Intel Xeon).", "RPBE single point on a slab, with a search for lower electronic states, 2 runs (64 to 69 atoms): 18 to 51 s each on 16 vCPUs (AMD EPYC, Intel Xeon).", "rev-vdW-DF2 force constants of an adsorbate by finite differences in the DFT code (69 atoms): 639 s on 16 vCPUs (Intel Xeon)."]}